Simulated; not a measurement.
{"formula": "KAlGe3O8", "space_group": "Cm", "property": "spin–orbit splittings at the band edges", "method": {"name": "r²SCAN with spin–orbit coupling", "program": "dft", "known_error": "In our tests on 11 semiconductors with no atom heavier than tellurium, r²SCAN's split-off energies were typically 5% under the measured ones (in Carrier and Wei, arXiv:cond-mat/0403409), while its gaps are usually too narrow, and its spin splittings have had only one test against measurement (Sakano et al., arXiv:1205.3005)."}, "notes": ["The bands, and so the gap, were made self-consistent with spin–orbit coupling, with no atom moved.", "The remaining notes are on the crystal's structure and ground state.", "The gap in r²SCAN is typically 20 to 30% too narrow, by our tests."], "structure": {"cell": {"a": 13.632, "b": 2.877, "c": 9.69, "beta": 134.52}, "sites": [["K", "2a", 0, 0, 0], ["Al", "2a", 0.1474, 0, 0.8161], ["Ge", "2a", 0.3331, 0, 0.4878], ["Ge", "2a", 0.6605, 0, 0.5206], ["Ge", "2a", 0.8413, 0, 0.1739], ["O", "2a", 0.0369, 0, 0.3772], ["O", "2a", 0.2941, 0, 0.6443], ["O", "2a", 0.3316, 0, 0.2943], ["O", "2a", 0.3481, 0, 0.0536], ["O", "2a", 0.6526, 0, 0.9534], ["O", "2a", 0.6616, 0, 0.707], ["O", "2a", 0.6981, 0, 0.3583], ["O", "2a", 0.954, 0, 0.6228]], "relaxed_in": "r²SCAN", "starting_structure": "a guess, made by putting other elements into another crystal's structure, and relaxing or resizing it with learned potentials"}, "values": {"r²SCAN_gap_without_the_coupling_eV": 3.96, "r²SCAN_gap_with_the_coupling_eV": 3.96, "valence_top_at": "Γ", "conduction_bottom_at": "Γ", "valence_spin_splitting_meV": 0, "valence_spin_splitting_coefficient_α_eV_Å": "under 0.05", "conduction_spin_splitting_meV": 0, "conduction_spin_splitting_coefficient_α_eV_Å": "under 0.05"}, "ground_state": {"method": "r²SCAN", "program": "dft", "energy_above_hull_meV_per_atom": 0, "magnetic_order": "none"}, "notes_on_the_results": {"notes": ["Without the coupling, neither edge is a threefold level that lies clear of the other bands, so no split-off energy is given.", "Spins at the valence edge: the band's two branches lie within 1 meV of each other. Near Γ they have no splitting that is linear in k, or one with a coefficient under 0.05 eV Å. The fit gives about 0.008, which is too small to be resolved here.", "Spins at the conduction edge: the band's two branches lie within 1 meV of each other. Near Γ they have no splitting that is linear in k, or one with a coefficient under 0.05 eV Å."]}, "run_times": {"this_property": ["r²SCAN+SOC single point with band energies (13 atoms, 81 k-points, with a search for the band edges over many further k-points): 26 s on 16 vCPUs (Intel Xeon)."]}}